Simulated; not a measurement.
{"formula": "Mg3As2", "space_group": "P-3m1", "property": "lattice thermal conductivity", "of": {"temperature_K": 600}, "method": {"name": "the phonons' Boltzmann equation with three-phonon, four-phonon and isotope scattering, and wave-like tunnelling between branches, on forces from r²SCAN", "program": "The DFT code, phono3py 4.13 and FourPhonon 1.3, with our own scripts for the force constants", "known_error": "In our tests near 300 K, some in PBEsol, crystals that were too anharmonic for this method or had imaginary modes came out at 0.3 to 4 times the measured value."}, "notes": ["An element's sites are numbered in the order in which the structure lists them.", "Wavevectors q are in the reciprocal axes of the conventional cell.", "The remaining notes are on the crystal's structure and ground state.", "A real form can lie above another if it is made at high pressure or temperature. DFT can also misrank two forms, as r²SCAN puts rutile above anatase, and hcp Co above bcc.", "The gap in r²SCAN is typically 20 to 30% too narrow, by our tests."], "caution": "Some of these results are doubtful; see the notes after them.", "structure": {"cell": {"a": 4.261, "c": 6.734}, "sites": [["Mg", "1a", 0, 0, 0], ["Mg", "2d", "1/3", "2/3", 0.3579], ["As", "2d", "1/3", "2/3", 0.7669]], "relaxed_in": "r²SCAN", "starting_structure": "a calculated one from the Materials Project"}, "values": {"conductivity_W_per_m_K": null}, "ground_state": {"method": "r²SCAN", "program": "dft", "energy_above_hull_meV_per_atom": 31, "magnetic_order": "none"}, "notes_on_the_results": {"notes": ["The conductivity isn't settled, since at 600 K the calculated widths of its phonons are on average 11.4% of their frequencies, and we trust this perturbation theory only up to 8%. Without four-phonon scattering, whose calculated rates are unsure once they are so high, the mean width would be 7.2%. The fitted force constants give no imaginary phonon.", "The solution itself came to 1.03 W/(m K), as a mean over directions. That and the figures below may be far off, and count as no values. In our tests, crystals that were too anharmonic mostly came out at 0.4 to 0.9 times their measured conductivities, but CuI at 4 times. The force constants were fitted to the forces in 114 randomly displaced supercells, with Born charges found by perturbation theory with r²SCAN.", "By direction, the solution came to 0.98 W/(m K) in the plane of a and b, and 1.11 along c.", "The heat capacity is 1.92 MJ/(m³ K). In displacements as large as classical thermal motion's, the cubic forces are 29% of the harmonic ones. The strongest bonds set that figure, which says little of a loosely held atom. Over all the modes, most of which carry little heat, the phonons' widths are on average 11.4% of their frequencies, and would be 7.2% without four-phonon scattering. Four-phonon collisions make 25% of the scattering of those that carry the heat.", "Half of the heat is carried by phonons below 67 cm⁻¹, and nine tenths below 222, in a spectrum that reaches 354. Half is carried by free paths of over 3.6 nm, in modes that hold 1.4% of the heat capacity. Half is carried by phonons that are faster than 2.9 km/s, and half by those that live longer than 1.1 ps. These medians follow whichever modes still carry the heat, so more scattering can raise them.", "By frequency, in steps of 50 cm⁻¹ from zero, the shares of the heat are 37, 33, 17, 2, 3, 2 and 6%. By branch, counted from the lowest at each wavevector, the first 6 carry 15, 34, 27, 4, 4 and 2%, and the other 9 together 14%.", "These are the 8 modes with the largest shares of the heat on this mesh of 2,475 wavevectors, each with its number of equivalent wavevectors, its frequency, speed and lifetime, and their joint share: branch 3 at q = (1/15, 0, 0), ×6, 33 cm⁻¹, 5.6 km/s, 6.3 ps, 4.8%; branch 2 at q = (1/15, 0, 1/11), ×6, 26 cm⁻¹, 3.3 km/s, 21 ps, 4.5%; branch 1 at q = (1/15, 0, 1/11), ×6, 25 cm⁻¹, 3.3 km/s, 16 ps, 3.5%; branch 3 at q = (0, 0, 1/11), ×2, 24 cm⁻¹, 5.3 km/s, 16 ps, 2.8%; branch 3 at q = (0, 1/15, 1/11), ×6, 42 cm⁻¹, 5.5 km/s, 4.0 ps, 2.4%; branch 2 at q = (0, 1/15, 2/11), ×6, 37 cm⁻¹, 3.3 km/s, 14 ps, 2.4%; branch 2 at q = (1/15, 0, 0), ×6, 17 cm⁻¹, 3.1 km/s, 8.0 ps, 1.9%; branch 2 at q = (1/15, 1/15, 0), ×6, 36 cm⁻¹, 3.3 km/s, 7.3 ps, 1.4%. The modes nearest Γ also stand for the longer waves that the mesh misses, so their shares, and those of the lowest frequencies, depend on the mesh. The four-phonon rates are sampled at random, so the lifetime and share of a mode that is scattered mostly that way can be far off.", "It would be 30% higher without four-phonon scattering, the same with one isotope of each element, and the same by relaxation times. Tunnelling between modes gives 26% of it, or 0.27 W/(m K), which is left out of the shares of the heat above. Our own correction for the longest sound waves, which phono3py's mesh samples poorly, gives 7% of the conductivity. In grains of 100 nm, whose walls scatter every phonon, it is 0.94 W/(m K), or 91% as much. That includes 0.27 W/(m K) of tunnelling, which was calculated again with the walls' scattering added to the modes' widths. Of the heat in those grains, tunnelling aside, half is carried below 73 cm⁻¹ and nine tenths below 234, and the lowest three branches carry 73%. With tunnelling, the conductivity within such a grain is 0.90 W/(m K) along a, 0.90 along b and 1.00 along c. Tunnelling isn't calculated again for the mean values without four-phonon scattering and with one isotope of each element, but is held at 0.27 W/(m K).", "By the fitted force constants, the lowest optical mode at Γ is 113 cm⁻¹, moving the atoms mostly perpendicular to c, with 87% of its kinetic energy on As and 13% on Mg (13% on Mg2); and the lowest mode of the waves that double the cell, at A, is 55 cm⁻¹, moving the atoms mostly perpendicular to c, with 77% of its kinetic energy on As and 23% on Mg (23% on Mg2). A mode can be low because its atoms are heavy, so these shares needn't show which atom is held most loosely.", "At 600 K its phonons are strongly damped. Heat then also shifts their frequencies, which is left out, and can change the value by a third or more.", "A separate calculation of its harmonic spectrum, by frozen waves, found no imaginary mode at its own wavevectors.", "The remaining notes are on the crystal's structure and ground state.", "The crystal lies 31 meV per atom above another structure of this formula, a measured one (COD 1011347) in space group Ia-3."]}, "run_times": {"this_property": ["Drawing of randomly displaced supercells: 1 s on 4 vCPUs (Intel Xeon).", "r²SCAN single point, 110 runs: from 6 s (20 atoms, 12 k-points) to 65 s (30 atoms, 36 k-points) on 4 vCPUs, summing to 35 min.", "r²SCAN single point, 8 runs (30 atoms, 16 k-points): 4 to 10 s each on 16 vCPUs (AMD EPYC), summing to 58 s.", "r²SCAN DFPT permittivity and Born charges with their ground state (5 atoms, 196 k-points, 1,152-point k-mesh for the density and further k-points of its own for the field's response): 41 s on 4 vCPUs (AMD EPYC 9R45).", "phono3py and FourPhonon, phonon Boltzmann transport with three-phonon scattering and randomly sampled four-phonon processes, after a fit of force constants to given forces (5 atoms, 2,475 three-phonon q-points): 2.8 min on 16 vCPUs (Intel Xeon).", "Together these used 3.4 vCPU-hours."]}}